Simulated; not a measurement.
{"formula": "ZrTiRh", "space_group": "Imma", "property": "Bader charges", "method": {"name": "r²SCAN, with Bader's analysis of the density", "program": "our DFT code", "known_error": "In our tests on over 100 crystals, our DFT code's and VASP's mean charges of an element differed by 0.01 e in the median, and by about 0.3 e at most, in perchlorates, where our DFT code's match a calculation with all the electrons."}, "notes": ["A Bader charge is not an oxidation state: in a salt it's usually smaller, and in an alloy it also counts how the atoms share the space.", "Our own script averages the atoms' charges, and gives any maximum of the density on a bond between two like atoms of a non-metal or metalloid to those atoms.", "Electrons between the atoms, as in an electride, count as an atom's unless the density has a maximum there."], "values": {"mean_charges_e": {"Zr": 1.25, "Ti": 0.75, "Rh": -2.0}, "mean_basin_volumes_Å3": {"Zr": 16.0, "Ti": 12.9, "Rh": 23.5}}, "structure": {"cell": {"a": 5.438, "b": 5.485, "c": 7.019}, "sites": [["Zr", "4e", 0, 0.25, 0.6328], ["Ti", "4c", 0.25, 0.25, 0.25], ["Rh", "4a", 0, 0, 0]], "relaxed_in": "r²SCAN", "starting_structure": "a calculated one from the Alexandria database"}, "ground_state": {"method": "r²SCAN", "program": "our DFT code", "energy_above_hull_meV_per_atom": 0, "magnetic_order": "none"}, "run_times": {"this_property": ["Our DFT code, r²SCAN single point with Bader charges (6 atoms, 10×10×10 k-mesh): 24 s on 4 vCPUs (AMD EPYC)."]}}